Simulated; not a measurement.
{"formula": "MgCr7(SO4)12", "space_group": "P1", "property": "band gap", "method": {"name": "HSE06, without phonons or spin–orbit coupling", "program": "dft", "known_error": "In our tests HSE06 and r²SCAN disagreed on which magnets are half-metals, as on Co₂MnSi and Co₂FeSi, and we have no test of one spin's gap against measurement."}, "notes": ["HSE06 exaggerates a metal's splitting of the spins, and can make a half-metal of one that really has no such gap, or no moments.", "The calculation keeps the crystal's symmetry, so it could miss a gap that needs orbitals or charges to order, or atoms to pair.", "The remaining notes are on the crystal's structure and ground state.", "r²SCAN+U can choose the wrong magnetic order, or give one to a crystal that really has none."], "caution": "The crystal's structure or ground state is in some doubt; see the notes after the results.", "values": {"band_gap_eV": 0.0, "gap_of_one_spin_eV": 5.29, "sizes_of_the_largest_moments_within_atomic_spheres_μB": {"Cr": 2.46}}, "structure": {"cell": {"a": 8.135, "b": 8.753, "c": 14.089, "alpha": 74.42, "beta": 89.98, "gamma": 62.32}, "sites": [["Mg", "1a", -0.0001, 0, 0.0006], ["Cr", "1a", 0.1871, 0.6219, 0.3966], ["Cr", "1a", 0.2325, 0.533, 0.7445], ["Cr", "1a", 0.4293, 0.1439, 0.1407], ["Cr", "1a", 0.4942, 0.0094, 0.4981], ["Cr", "1a", 0.6926, 0.6178, 0.8968], ["Cr", "1a", 0.7347, 0.5315, 0.2446], ["Cr", "1a", 0.9264, 0.1437, 0.6445], ["S", "1a", 0.0456, 0.3278, 0.4476], ["S", "1a", 0.3763, 0.8246, 0.6953], ["S", "1a", 0.4431, 0.8243, 0.3405], ["S", "1a", 0.4482, 0.8202, 0.0504], ["S", "1a", 0.4775, 0.3292, 0.2993], ["S", "1a", 0.4808, 0.3297, 0.589], ["S", "1a", 0.5448, 0.3292, 0.9452], ["S", "1a", 0.8793, 0.8217, 0.1985], ["S", "1a", 0.9403, 0.8256, 0.5515], ["S", "1a", 0.9419, 0.8213, 0.8412], ["S", "1a", 0.9798, 0.3275, 0.7996], ["S", "1a", 0.9845, 0.3267, 0.0906], ["O", "1a", 0.0016, 0.6828, 0.649], ["O", "1a", 0.0164, 0.8355, 0.137], ["O", "1a", 0.0134, 0.157, 0.0798], ["O", "1a", 0.035, 0.1575, 0.8754], ["O", "1a", 0.0832, 0.7772, 0.485], ["O", "1a", 0.0836, 0.4675, 0.4668], ["O", "1a", 0.1222, 0.3846, 0.8106], ["O", "1a", 0.1315, 0.6838, 0.8296], ["O", "1a", 0.1593, 0.3103, 0.1338], ["O", "1a", 0.2014, 0.9977, 0.6733], ["O", "1a", 0.219, 0.1533, 0.4694], ["O", "1a", 0.2786, 0.8362, 0.0067], ["O", "1a", 0.2909, 0.4714, 0.308], ["O", "1a", 0.2945, 0.7777, 0.3272], ["O", "1a", 0.3371, 0.3798, 0.655], ["O", "1a", 0.3394, 0.6838, 0.6757], ["O", "1a", 0.3948, 0.9959, 0.264], ["O", "1a", 0.4087, 0.3121, 0.011], ["O", "1a", 0.4156, 0.9938, 0.0631], ["O", "1a", 0.421, 0.4717, 0.4914], ["O", "1a", 0.4552, 0.8449, 0.44], ["O", "1a", 0.4557, 0.7738, 0.7994], ["O", "1a", 0.4626, 0.3825, 0.84], ["O", "1a", 0.4671, 0.309, 0.1997], ["O", "1a", 0.5088, 0.8451, 0.6288], ["O", "1a", 0.508, 0.681, 0.1509], ["O", "1a", 0.5137, 0.1564, 0.577], ["O", "1a", 0.5292, 0.1556, 0.3753], ["O", "1a", 0.5766, 0.4746, 0.9629], ["O", "1a", 0.5981, 0.7683, 0.9874], ["O", "1a", 0.6247, 0.3778, 0.3132], ["O", "1a", 0.6299, 0.6794, 0.3335], ["O", "1a", 0.6556, 0.3092, 0.6339], ["O", "1a", 0.7037, 0.9962, 0.1739], ["O", "1a", 0.7175, 0.1605, 0.9657], ["O", "1a", 0.7653, 0.8452, 0.5074], ["O", "1a", 0.7912, 0.4703, 0.808], ["O", "1a", 0.7989, 0.7688, 0.8229], ["O", "1a", 0.8392, 0.6816, 0.1792], ["O", "1a", 0.8407, 0.3815, 0.1574], ["O", "1a", 0.8885, 0.9965, 0.7652], ["O", "1a", 0.9064, 0.9987, 0.5641], ["O", "1a", 0.9113, 0.308, 0.5127], ["O", "1a", 0.9217, 0.4706, 0.9926], ["O", "1a", 0.9472, 0.7724, 0.3055], ["O", "1a", 0.9525, 0.8358, 0.9402], ["O", "1a", 0.9653, 0.3117, 0.6986], ["O", "1a", 0.9675, 0.3794, 0.3427]], "relaxed_in": "r²SCAN+U (U = 1 eV on Cr)", "starting_structure": "a calculated one from the Alexandria database"}, "ground_state": {"method": "r²SCAN+U", "program": "dft", "energy_above_hull_meV_per_atom": 8, "band_gap_eV": 0.0, "magnetic_order": "ferromagnetic", "kind_of_order_is_decided_in_this_method": false}, "notes_on_the_results": {"notes": ["It is a half-metal in HSE06: the minority spin has a gap of 5.29 eV, with the Fermi level about 0.8 eV above the gap's lower edge.", "In r²SCAN+U it is a half-metal too.", "The remaining notes are on the crystal's structure and ground state.", "The magnetic order is undecided, since the lowest states are too close to rank with confidence.", "The ground state's Fermi level lies less than 0.1 eV below a gap of about 3.0 eV, with 1 hole between them for every 68 atoms. A functional without exact exchange, or a high symmetry, can spread out a carrier that the real crystal traps.", "The crystal comes out as a metal with its U, which suits insulators: a U favours moments, and an order of charges or orbitals that would open a gap can be missed."]}, "run_times": {"this_property": ["HSE06 single point with band energies, 2 runs (68 atoms, 8 k-points, bands at 7 k-points, spin-polarised): 5.0 to 5.4 min each on 32 vCPUs (AMD EPYC).", "PBEsol+U single point, 2 runs (68 atoms, 4 k-points, spin-polarised): 14 to 17 s each on 16 vCPUs (AMD EPYC).", "PBEsol+U search for the lowest filling of the orbitals (68 atoms, 4 k-points, spin-polarised, light settings): 4.9 min on 16 vCPUs (AMD EPYC).", "Together these used 7.0 vCPU-hours."]}}